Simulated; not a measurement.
{"title": "H₂O₂ breaking the Si–Si dimer bond of (*Si)₂(*SiH)SiH, on Si(100)-(2×1), with one H on each dimer atom (doped with As)", "sort": "cleavage of a dimer bond", "process": "chemical etching, by neutral molecules or atoms in a vacuum, with no ions, light or solvent", "equation": "(*Si)₂(*SiH)SiH + H₂O₂(g) → (*Si)₂SiH(OH) + *SiH(OH)", "notation": "A star marks an atom that is bound to the rest of the solid, a dot a dangling bond, and (g) one molecule or atom in the gas.", "surface": "Si(100)-(2×1), with one H on each dimer atom. As took the place of one Si atom below the surface, two bonds from the reacting atom. The cell is neutral.", "molecules": ["H₂O₂, hydrogen peroxide"], "series": [{"series": "A molecule breaks one of a surface atom's bonds (the proton's relay: none; the surface: Si(100)-(2×1), with one H on each dimer atom; the site: 1; the bond: to *SiH (a dimer bond); the atom's end groups: H; the atom's bonds to the solid: 3; the dopant: As)", "what_changes": "the etchant", "here": "H₂O₂"}, {"series": "A molecule breaks one of a surface atom's bonds (the etchant: H₂O₂; the proton's relay: none; the surface: Si(100)-(2×1), with one H on each dimer atom; the site: 1; the atom's end groups: H; the atom's bonds to the solid: 3; the dopant: As; the kind of bond: one to the solid)", "what_changes": "the bond", "here": "to *SiH (a dimer bond)"}, {"series": "A molecule breaks one of a surface atom's bonds (the etchant: H₂O₂; the proton's relay: none; the surface: Si(100)-(2×1), with one H on each dimer atom; the site: 1; the bond: to *SiH (a dimer bond); the atom's end groups: H; the atom's bonds to the solid: 3)", "what_changes": "the dopant", "here": "As"}], "method": {"slab": "The slab was cut from the bulk crystal, with 7 atomic layers and an H-capped back. The lowest 2 layers and their H are held. For this record DFT relaxed all but the 32 held atoms of the slab's 80 (Si₅₅AsH₂₄), in a periodic cell of 10.87 by 10.87 Å at 90° (1.18 nm²) that is 25 Å high. The cell's sides and the held atoms' places were set beforehand, with our DFT code, another plane-wave PAW code.", "dft": "Plane-wave PAW DFT in VASP 6.6.1, with a cutoff of 500 eV, a 2×2 mesh of k-points shifted from Γ by 0.5 and 0.5 of a step, Gaussian smearing of 0.01 eV and a dipole correction. Each gas is one molecule in a box, at the same cutoff. The PAW datasets are VASP's As_GW, H_GW, O_GW_new and Si, whose projectors are applied in real space on slabs. Structures were converged on r²SCAN+rVV10's own forces, to 0.03 eV/Å unless a doubt says otherwise, by our optimiser, in which a learned potential only chooses the next point. Each energy is then a single point from a fresh start, with its total moment held at a whole number. Where a closed shell on a slab had orbitals that polarise easily, or a narrow gap, a start with opposed moments was tried too, and a triplet if that won, if the gap was narrow or, in r²SCAN+rVV10, if one atom had filled and empty levels close together. A molecule with a small gap was tried at other total moments. Other methods began from r²SCAN+rVV10's moments, and on a slab kept an open shell's total. The lowest state is given, and that search can miss a lower one. The values in HSE06-D3(BJ), rev-vdW-DF2 and RPBE are such single points on r²SCAN+rVV10's structures, and not those methods' own minima or saddles. RPBE has no dispersion term, so can put a state that dispersion binds, as it does a large adsorbed molecule, far too high. Short launches in RPBE start each run, seed its spins, and print the charges of r²SCAN+rVV10's orbitals, which they then hold still. Their energies and forces, of which VASP can warn, aren't used. HSE06's exact exchange is on VASP's coarser grid (PRECFOCK = Fast), which by an estimate puts about 1% of such cases off by 0.02 to 0.05 eV, or over 10% of a small value.", "search": "Paths were searched with the potential PET-MAD (PET-MAD-S 1.6, learned from r²SCAN without spin), with D3(BJ) added. From 1 choice of reacting atoms it relaxed 112 poses with the bonds half made, tried to climb from 16 of them to saddles, and drove the bonds from 26 other starts, and found 5 paths, repeats included. 2 of the lowest paths were then tried in DFT. A path, or another reaction altogether, may exist. Beside those counts, a second search from 40 new starts, with another learned potential, offered DFT no further path. Paths that begin after some other reaction were refused. Products with no other broken bond were also sought from every side of the bond. In a further try DFT led the etchant to the bond along 1 open line, which PET-MAD had helped to choose. On a line, one of the etchant's atoms was held near points 0.2 Å apart while the rest relaxed roughly, and was then let go. Saddles were sought freely from the humps of any line that ended as asked. Of 1 start, 1 gave the step's new bonds with no other change, and none took the etchant to another atom or bond. On 1 line of the former, the saddle that was found led elsewhere. That gave no whole path that could be used. The adsorbed complex was relaxed from a minimum that this try or an earlier search had met.", "zero_point_terms": "They are harmonic, from the vibrations of 12 atoms at and around the reacting bonds, with all the others held. DFT's are from central differences of 0.03 Å, which soften the turning of an X–H, so that a free H₂'s or HF's reads up to about 200i cm⁻¹. "}, "known_errors": ["Where 17 saddles from the same search were set against experiments, mostly for small molecules on silicon and metals, r²SCAN+rVV10's energy from the gas was off by 0.38 eV on average (70% of their mean size), and too low in 16. Against seven measured activation energies of eliminations from silanes, halodisilanes and germanes in the gas, r²SCAN+rVV10 with zero-point terms was off by 0.18 eV on average (8%), and missed our mark on the changes between like reactions (0.28 eV off, or about 100% of their mean size). On those molecules ωB97M-V (7%) and CCSD(T) (5%) met our marks. The highest step of one atom's removal didn't predict the measured activation energies of eight whole etches of Si and SiO₂, and missed our mark. Three of those, all by halogens or their atoms, had a stage for which no path to a stable product was found, and the other five were off by 0.8 eV on average (about 80%). These checks, and any counts of repeated searches, are from calculations in our DFT code, another code. The quickest 26 of 28 steps that were searched afresh in both codes had the same sort of outcome, though in one a search found only a part of the path. Their r²SCAN+rVV10 barriers and other energies differed by a mean 0.018 eV (under 2%), and by at most 0.05 eV but for two reaction energies (0.13 and 0.28 eV), whose searches probably found different products. The other 2 weren't compared.", "In a random 44 steps with a whole barrier, a harder search from another seed moved that by a mean 0.04 eV (3%), and lowered no highest saddle by over 0.05 eV, but in two it found only a barrier 0.3 or 0.5 eV (5 or 48%) higher. Of eight with a partial or stray path, it lowered one by 1.05 eV (75% of those barriers' mean). Of 11 with no barrier, it gave a saddle in one. ", "Energies are electronic ones, extrapolated to no smearing, with no zero-point, thermal or entropy terms and no spin–orbit coupling. They hold for this slab and coverage, and the slab's size wasn't varied for this case.", "One dopant atom in so small a slab is very heavy doping (about 2% of its Si atoms), with no depletion layer. Where its carrier leaves the band for the reacting site, the k-mesh is coarse: in our DFT code a finer one lowered two such barriers on B-doped Si by 0.09 eV (6%). "], "doubts": ["In this step both of the molecule's halves form new bonds. A step in which one atom is taken and the rest escapes as a radical wasn't searched, and may be easier.", "This is the flat monohydride, whereas a wafer that was last cleaned in HF is rougher and richer in H.", "Some of these results are doubtful; see the notes after them."], "reacting_bonds": {"mechanism_searched": "The reacting Si atom gains OH, and the Si atom from which it parts gains OH.", "where_the_product's_search_began": "directly", "bonds_to_form": ["Si49–O81", "Si52–O82"], "bonds_to_break": ["O81–O82", "Si49–Si52"]}, "outcome": "No path for this step was found, so the barrier is unknown. The search ended thus: “The search hadn't ended after 318 DFT calculations.” The product is the lowest that a separate search with the potential found, relaxed by DFT. One line along which DFT led the etchant did end with the step's bonds made and parted, though it gave no saddle that leads there. In r²SCAN+rVV10 its rough points rose by up to 0.96 eV, and its top lay at +0.89 eV from the reactants apart. So from that line's start the barrier is probably no higher than that rise.", "values": [{"quantity": "barrier", "definition": "No path was found.", "eV": null}, {"quantity": "adsorption energy", "definition": "The energy of the adsorbed complex less that of the reactants apart. It's negative where the gas binds, before it reacts. Only places near the reacting sites were searched.", "eV": {"r²SCAN+rVV10": -0.32, "HSE06-D3(BJ)": -0.27, "rev-vdW-DF2": -0.29, "RPBE": 0.15}, "agreement": "The slab's 3 methods with dispersion agree on the sign, and span 0.05 eV, or 16% of r²SCAN+rVV10's value. RPBE, without dispersion, has the opposite sign to r²SCAN+rVV10.", "zero_point_term_to_add_eV": {"r²SCAN+rVV10": 0.02}}, {"quantity": "reaction energy", "definition": "The energy of the surface after the step less that of the reactants apart. It's negative where the step releases energy.", "eV": {"r²SCAN+rVV10": -5.19, "HSE06-D3(BJ)": -5.04, "rev-vdW-DF2": -4.88, "RPBE": -4.25}, "agreement": "The slab's 3 methods with dispersion agree on the sign, and span 0.31 eV, or 6% of r²SCAN+rVV10's value. RPBE, without dispersion, has the same sign as r²SCAN+rVV10.", "zero_point_term_to_add_eV": {"r²SCAN+rVV10": 0.07}}], "notes": ["HSE06-D3(BJ)'s values, and any that build on them, are less sure for the surface before the step, the adsorbed complex and the surface after the step, where r²SCAN+rVV10's gap is under 0.3 eV, since exact exchange on so few k-points can open a false gap."], "states": {"about": "All of these are r²SCAN+rVV10's, unless a key names another method. An atom's number is its place in the cell, and a bonded neighbour is any atom within about 1.3 times the sum of the covalent radii, which at a saddle can be a mere contact. Energies count from the surface before the step, with any arriving gas far away. Stiff vibrations are the harmonic ones above 1300 cm⁻¹, of the atoms around the reacting bonds alone. An atom's moment is that within its Voronoi cell. A slab's gap and edges are those of the whole thin slab at its k-points, surface states and underside included, so they aren't the material's own. Those points omit Γ, so they can overstate even the slab's gap, and serve only to compare states. Where a molecule has no bound empty level, its LUMO is a state of its box. The dipole is the whole cell's, and is positive where its positive end is on top. Bader's charges are left out where their basins were doubtful, and on a slab with covalent bonds between like atoms, where their signs can mislead. Hirshfeld's are on another scale, and are usually several times smaller. ", "in_order": [{"state": "the surface before the step", "is": "a minimum", "lengths_Å": {"Si49–Si52": 2.4}, "stiff_vibrations_per_cm": [2153, 2159], "bonded_neighbours_Å": {"Si49": "H73 1.49, Si48 2.34, Si41 2.35, Si52 2.40", "Si52": "H76 1.49, Si43 2.34, Si44 2.35, Si49 2.40"}, "hirshfeld_charges_e": {"Si49": 0.07, "Si52": 0.07}, "moments_muB": {"cell": 1.0}, "gap_eV": {"r²SCAN+rVV10": 0.0, "HSE06-D3(BJ)": 0.0}, "dipole_e_Å": 0.07}, {"state": "the arriving gas", "is": "a molecule of H₂O₂", "lengths_Å": {"O81–O82": 1.45}, "stiff_vibrations_per_cm": [1326, 1430, 3721, 3733], "bonded_neighbours_Å": {"O81": "H83 0.97, O82 1.45", "O82": "H84 0.97, O81 1.45"}, "hirshfeld_charges_e": {"O81": -0.16, "O82": -0.16}, "homo_lumo_gap_eV": {"r²SCAN+rVV10": 5.91, "HSE06-D3(BJ)": 7.35}}, {"state": "the adsorbed complex", "is": "a minimum off the path, the lowest that was found with the gas whole, which may lie at another site", "energy_eV": -0.32, "lengths_Å": {"O81–O82": 1.46, "H84–Si56": 2.71, "O82–Si44": 3.05}, "stiff_vibrations_per_cm": [1323, 1425, 2153, 2169, 3599, 3711], "bonded_neighbours_Å": {"Si44": "Si52 2.35, Si53 2.35, Si40 2.38, As37 2.41", "Si56": "H80 1.50, Si48 2.35, Si47 2.35, Si51 2.40", "O81": "H83 0.97, O82 1.46", "O82": "H84 0.97, O81 1.46", "H84": "O82 0.97"}, "hirshfeld_charges_e": {"Si44": 0.04, "Si56": 0.06, "O81": -0.14, "O82": -0.12, "H84": 0.12}, "moments_muB": {"cell": 1.0}, "gap_eV": {"r²SCAN+rVV10": 0.0, "HSE06-D3(BJ)": 0.0}, "dipole_e_Å": 0.16}, {"state": "the surface after the step", "is": "a minimum", "energy_eV": -5.19, "lengths_Å": {"Si49–O81": 1.63, "Si52–O82": 1.68, "O81–O82": 2.68, "Si49–Si52": 4.3}, "stiff_vibrations_per_cm": [2147, 2163, 3437, 3799], "bonded_neighbours_Å": {"Si49": "H73 1.49, O81 1.63, Si48 2.35, Si41 2.36", "Si52": "H76 1.49, O82 1.68, Si43 2.33, Si44 2.34", "O81": "H83 0.98, Si49 1.63", "O82": "H84 0.96, Si52 1.68"}, "hirshfeld_charges_e": {"Si49": 0.22, "Si52": 0.21, "O81": -0.31, "O82": -0.24}, "moments_muB": {"cell": 1.0}, "gap_eV": {"r²SCAN+rVV10": 0.0, "HSE06-D3(BJ)": 0.03}, "dipole_e_Å": 0.11}]}, "structures": {"about": "Positions in Å of the reacting groups and the atoms that hold them, with the vacuum along +z. The minima and saddles are r²SCAN+rVV10's. The slab is periodic in its plane, so two bonded atoms may be printed a cell apart.", "the surface before the step": "Si41 4.13 6.74 13.70; Si43 3.99 1.43 13.70; Si44 6.74 4.13 13.70; Si48 1.43 3.99 13.70; Si49 3.23 4.92 14.89; Si52 4.92 3.23 14.89; H73 2.88 5.34 16.28; H76 5.34 2.88 16.28", "the surface after the step": "Si41 4.09 6.79 13.73; Si43 4.01 1.39 13.70; Si44 6.81 4.11 13.70; Si48 1.40 4.03 13.72; Si49 2.56 5.58 15.05; Si52 5.61 2.54 14.96; H73 1.57 6.64 15.38; H76 6.67 1.55 15.33; O81 3.12 5.04 16.49; O82 4.97 3.11 16.41; H83 3.76 4.30 16.49; H84 5.62 3.28 17.10"}, "notes_on_the_results": {"doubts": ["In the surface before the step, the adsorbed complex and the surface after the step the slab has no gap over its k-points, as where a carrier spreads through it, so its total moment is only the one that was imposed. "]}, "run_times": ["r²SCAN+rVV10 relaxation in VASP, with the learned potential PET-MAD choosing the steps (80 atoms): 327 s on 16 vCPUs (AMD EPYC).", "r²SCAN+rVV10 single point in VASP, after a rough start in RPBE, 19 runs (80 to 84 atoms): 230 to 1,013 s each on 32 vCPUs (AMD EPYC, Intel Xeon).", "search for the step's paths with the learned potential PET-MAD and D3(BJ), 2 runs (84 atoms): 1,396 to 5,543 s each on 16 vCPUs (AMD EPYC).", "starts for a second search with the learned potential PET-MAD and D3(BJ), 2 runs (84 atoms): 175 to 187 s each on 8 vCPUs (AMD EPYC).", "searches for saddles and their ends with a learned potential, and not DFT, 2 runs (84 atoms): 42 to 211 s each on one shared H100.", "r²SCAN+rVV10 relaxation in VASP, with the learned potential PET-MAD choosing the steps, 15 runs (80 to 84 atoms): 396 to 1,338 s each on 32 vCPUs (AMD EPYC, Intel Xeon).", "r²SCAN+rVV10 relaxation of a molecule in VASP, with the learned potential PET-MAD choosing the steps (4 atoms): 272 s on 8 vCPUs (AMD EPYC).", "r²SCAN+rVV10 single point of a molecule in VASP, after a rough start in RPBE (4 atoms): 99 s on 8 vCPUs (AMD EPYC).", "r²SCAN+rVV10 search for saddles and their ends in VASP, with the learned potential PET-MAD choosing the steps, 2 runs (84 atoms): 23,626 to 86,690 s each on 32 vCPUs (AMD EPYC, Intel Xeon).", "search for the lowest product with the learned potential PET-MAD and D3(BJ) (84 atoms): 235 s on 16 vCPUs (AMD EPYC).", "rev-vdW-DF2 single point of a molecule in VASP, after a rough start in RPBE (4 atoms): 37 s on 8 vCPUs (AMD EPYC).", "RPBE single point of a molecule in VASP, after a rough start in RPBE (4 atoms): 22 s on 8 vCPUs (AMD EPYC).", "HSE06-D3(BJ) single point of a molecule in VASP, after a rough start in RPBE (4 atoms): 30 s on 8 vCPUs (AMD EPYC).", "rev-vdW-DF2 single point in VASP, after a rough start in RPBE, 7 runs (80 to 84 atoms): 387 to 741 s each on 16 vCPUs (AMD EPYC, Intel Xeon).", "RPBE single point in VASP, after a rough start in RPBE, 7 runs (80 to 84 atoms): 286 to 679 s each on 16 vCPUs (AMD EPYC, Intel Xeon).", "HSE06-D3(BJ) single point in VASP, after a rough start in RPBE, 7 runs (80 to 84 atoms): 718 to 4,860 s each on 32 vCPUs (AMD EPYC, Intel Xeon).", "r²SCAN+rVV10 force constants by finite differences in VASP, 8 runs (80 to 84 atoms): 4,161 to 9,870 s each on 32 vCPUs (AMD EPYC, Intel Xeon).", "r²SCAN+rVV10 force constants by finite differences in VASP (4 atoms): 442 s on 8 vCPUs (AMD EPYC).", "search for open lines to the bond with the learned potential PET-MAD and D3(BJ) (84 atoms): 571 s on 16 vCPUs (AMD EPYC).", "r²SCAN+rVV10 search for a direct attack in VASP, with the learned potential PET-MAD choosing the steps (84 atoms): 29,112 s on 32 vCPUs (Intel Xeon).", "search for an intact product with the learned potential PET-MAD and D3(BJ) (84 atoms): 612 s on 16 vCPUs (AMD EPYC)."]}